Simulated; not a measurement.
{"formula": "CdTcO4Br", "space_group": "C2/m", "property": "Bader charges", "method": {"name": "r²SCAN, with Bader's analysis of the density", "program": "our DFT code", "known_error": "In our tests on over 100 crystals, our DFT code's and VASP's mean charges of an element differed by 0.01 e in the median, and by about 0.3 e at most, in perchlorates, where our DFT code's match a calculation with all the electrons."}, "notes": ["A Bader charge is not an oxidation state: in a salt it's usually smaller, and in an alloy it also counts how the atoms share the space.", "Our own script averages the atoms' charges, and gives any maximum of the density on a bond between two like atoms of a non-metal or metalloid to those atoms.", "The remaining notes are on the crystal's structure and ground state.", "The gap of an oxide of Zn, Cd, In or tetravalent Sn in r²SCAN is often half the real one."], "values": {"mean_charges_e": {"Cd": 1.32, "Tc": 2.63, "O": -0.86, "Br": -0.52}, "mean_basin_volumes_Å3": {"Cd": 15.9, "Tc": 11.5, "O": 17.9, "Br": 38.7}}, "structure": {"cell": {"a": 9.363, "b": 7.327, "c": 9.958, "beta": 119.72}, "sites": [["Cd", "4i", 0.1631, 0, 0.2027], ["Tc", "4i", 0.3592, 0, 0.6543], ["O", "4i", 0.2162, 0, 0.4609], ["O", "4i", 0.4473, 0, 0.3243], ["O", "8j", 0.1682, 0.3106, 0.2608], ["Br", "4i", 0.1624, 0, 0.9354]], "relaxed_in": "r²SCAN", "starting_structure": "a calculated one from the Alexandria database"}, "ground_state": {"method": "r²SCAN", "program": "our DFT code", "energy_above_hull_meV_per_atom": 8, "magnetic_order": "none"}, "notes_on_the_results": {"notes": ["The basins leave out 7% of the cell, where the density is under 0.001 electrons per bohr³."]}, "run_times": {"this_property": ["Our DFT code, r²SCAN single point with Bader charges (14 atoms, 144 k-points): 6 s on 16 vCPUs (AMD EPYC)."]}}